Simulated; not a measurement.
{"formula": "MnSi", "space_group": "P2_1/c", "property": "plasma frequency and Fermi velocity", "method": {"name": "r²SCAN", "program": "The DFT code and BoltzTraP2 26.3.1", "known_error": "In our tests on 28 metals, its plasma frequencies missed the measured ones by 13% in the median and were mostly too high, most of all in the magnets Fe and FeSn, at 1.7 and 2.6 times the measured."}, "notes": ["BoltzTraP2 interpolated the bands from 4496 irreducible k-points. The sums over the Fermi surface are at 300 K, without spin–orbit coupling. The plasma frequency is Drude's, unscreened. All electrons are taken to have one mean free path λ, which isn't calculated. Correlations that make electrons heavier are left out.", "These are the figures of the magnetic order that is given, and can change much with that order.", "The remaining notes are on the crystal's structure and ground state.", "r²SCAN can give a metal moments that are too large, or that the real one lacks, and can choose the wrong order."], "caution": "The crystal's structure or ground state is in some doubt; see the notes after the results.", "values": {"plasma_frequency_eV": 2.78, "rms_fermi_velocity_1e5_m_per_s": 2.76, "resistivity_times_mean_free_path_1e-16_ohm_m2": 19.1, "lowest_plasma_frequency_eV": 2.2, "highest_plasma_frequency_eV": 3.21, "resistivity_times_mean_free_path_along_best_axis_1e-16_ohm_m2": 15.1, "resistivity_times_mean_free_path_along_worst_axis_1e-16_ohm_m2": 26.7, "spin_polarisation_of_current_percent": -47}, "measured": ["Measured on MnSi (P213): plasma energy 2.32 eV (generalised Drude fit to infrared conductivity)."], "structure": {"cell": {"a": 4.489, "b": 4.508, "c": 5.3, "beta": 119.09}, "sites": [["Mn", "4e", 0.1854, 0.1407, 0.3941], ["Si", "4e", 0.3197, 0.6435, 0.5876]], "relaxed_in": "r²SCAN", "starting_structure": "a calculated one from the Alexandria database"}, "ground_state": {"method": "r²SCAN", "program": "dft", "energy_above_hull_meV_per_atom": 92, "magnetic_order": "ferromagnetic", "kind_of_order_is_decided_in_this_method": false}, "notes_on_the_results": {"notes": ["The plasma frequency is 3.21 eV along b, 2.84 at 18° from the normal to the bc plane and 2.20 at 18° from c, with a root mean square of 2.78.", "The resistivity times λ is 15.1 × 10⁻¹⁶ Ω m² along b, 18.7 at 17° from the normal to the bc plane and 26.7 at 17° from c, with a harmonic mean of 19.1.", "The mean plasma frequency is 1.43 eV for the majority spin and 2.39 eV for the minority spin, which add in squares. In these sums the two spins have 0.06 and 0.39 states per eV and atom, with root-mean-square velocities of 3.84 and 2.55 × 10⁵ m/s. With one relaxation time, the current's spin polarisation is 47%, in favour of the minority spin.", "The remaining notes are on the crystal's structure and ground state.", "The crystal lies 92 meV per atom above another structure of this formula, a measured one (COD 9013972) in space group P2_13.", "The magnetic order is undecided, since the lowest states are too close to rank with confidence."]}, "run_times": {"this_property": ["r²SCAN single point with band energies, 13 runs (8 atoms, 990 k-points, spin-polarised): from 16 s (bands at 224 k-points) to 26 s (bands at 750 k-points) on 16 vCPUs (AMD EPYC), summing to 4.5 min.", "BoltzTraP2, band interpolation and Boltzmann transport, 3 runs (8 atoms, 11 bands): from 6 s (224 irreducible k-points) to 25 s (1,601 irreducible k-points) on 4 vCPUs, summing to 37 s.", "BoltzTraP2, band interpolation and Boltzmann transport (8 atoms, 11 bands, 4,496 irreducible k-points): 46 s on 32 vCPUs (Intel Xeon).", "Together these used 1.7 vCPU-hours."]}}